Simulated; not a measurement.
{"material": "amorphous W₆₅Al₁₉Ni₁₆", "nominal_atomic_percent": {"Al": 19.0, "Ni": 16.0, "W": 65.0}, "how_its_cells_were_made": "The learned potential PET-MAD-S 1.6 cooled 6 melts of about 100 atoms (starting temperature 3000 to 3300 K) at 33 to 100 K/ps, with its pressure corrected to DFT's, to 45% of their starting temperature, and then to 300 K in a few ps. VASP, in r²SCAN at one k-point, without spin, then relaxed each glass's atoms and volume at 0 K. So fast a quench leaves more disorder than a real glass has, and the composition may really crystallise or unmix.", "cell": "Number 3 of 6. One cell's values scatter about the glass's.", "atoms_in_the_cell": {"Al": 18, "Ni": 16, "W": 63}, "structure": {"method": "A learned potential's quench, relaxed in r²SCAN by VASP.", "cubic_cell_side_angstrom": 11.338, "positions_angstrom": {"Al": [[0.11, 9.9, 0.03], [0.44, 8.55, 3.19], [1.29, 6.27, 7.08], [10.17, 8.92, 7.25], [1.2, 3.81, 7.54], [7.63, 4.14, 6.08], [4.43, 1.83, 5.74], [7.83, 3.56, 3.65], [5.9, 1.86, 3.34], [5.25, 9.12, 6.99], [2.18, 2.17, 1.3], [9.76, 4.03, 9.52], [4.12, 0.18, 0.31], [10.88, 6.92, 5.31], [2.56, 6.52, 10.49], [7.68, 10.09, 3.01], [10.12, 6.24, 11.07], [7.08, 9.28, 0.29]], "Ni": [[7.38, 2.92, 1.4], [10.17, 3.58, 3.25], [0.53, 7.7, 0.52], [9.32, 0.12, 4.72], [5.3, 7.0, 8.76], [9.36, 5.29, 4.6], [7.82, 4.35, 10.89], [10.75, 2.28, 7.88], [5.62, 3.83, 4.8], [10.37, 9.39, 4.97], [1.12, 3.99, 2.45], [0.92, 5.21, 0.33], [0.43, 5.37, 9.2], [10.58, 10.51, 2.69], [1.23, 10.71, 4.3], [7.05, 5.82, 4.08]], "W": [[1.85, 1.37, 8.04], [8.13, 2.4, 8.15], [4.9, 7.28, 0.33], [4.89, 9.49, 1.97], [5.92, 4.98, 1.69], [8.55, 5.47, 1.85], [6.81, 7.47, 2.13], [3.22, 4.91, 1.2], [8.74, 1.96, 10.95], [8.15, 6.94, 6.26], [6.01, 8.16, 4.53], [8.84, 1.3, 2.64], [3.47, 3.45, 3.41], [9.06, 10.87, 0.64], [0.03, 0.09, 6.34], [10.0, 4.69, 7.0], [7.43, 6.84, 10.71], [2.58, 7.52, 1.78], [1.76, 0.52, 10.6], [3.44, 2.7, 10.1], [5.72, 5.94, 6.34], [1.03, 10.23, 8.6], [9.46, 9.04, 9.94], [3.51, 5.11, 8.37], [7.46, 11.23, 9.78], [9.5, 6.7, 8.54], [5.2, 4.88, 10.38], [8.91, 7.71, 3.77], [4.78, 2.67, 1.09], [5.39, 3.42, 7.65], [6.11, 0.24, 7.55], [2.69, 9.29, 10.88], [3.89, 11.32, 8.9], [1.38, 8.78, 6.05], [1.9, 6.38, 4.13], [3.59, 7.28, 6.11], [3.12, 10.8, 6.26], [7.26, 1.48, 5.56], [0.51, 4.3, 4.94], [9.8, 2.47, 5.54], [6.53, 0.46, 1.15], [5.22, 9.3, 9.82], [10.25, 3.68, 0.9], [3.25, 4.41, 5.87], [3.43, 0.64, 3.35], [0.51, 7.85, 9.28], [10.45, 0.5, 9.58], [6.12, 2.25, 10.12], [11.04, 6.04, 2.5], [8.97, 11.31, 7.48], [7.5, 8.76, 8.31], [0.35, 1.58, 3.36], [7.26, 5.15, 8.48], [4.5, 6.09, 3.66], [7.7, 9.74, 5.77], [5.4, 10.84, 4.68], [1.96, 10.56, 1.82], [11.11, 1.13, 0.9], [3.06, 8.39, 8.42], [0.86, 3.03, 10.16], [1.72, 1.9, 5.47], [9.4, 8.29, 1.32], [3.16, 9.06, 3.94]]}}, "density": {"method": "The volume that VASP's r²SCAN gave after the learned potential's quench.", "known_error": "Against 31 measured amorphous metals it was 3% high on average, and its root-mean-square error in a change was 9%.", "g_per_cm3": 14.8}, "resistivity": {"method": "Calculated by the Kubo–Greenwood formula, in r²SCAN without spin, by our plane-wave PAW DFT code, at 500 eV on a shifted 3×3×3 mesh. The formula's delta function is broadened to a half-width of 0.1 eV at 1/e of its height. The conductivity is averaged over the axes. The structure is VASP's relaxed one, with no thermal motion, so the temperature enters only by the Fermi function. Spin–orbit coupling, localisation beyond the cell, and a real sample's impurities, voids and surfaces are left out.", "known_error": "It narrowly missed our bar on 93 measured amorphous metals with under 40% of Mn, Fe and Co. It was about 10% low on average, and the root-mean-square error of the logarithm was 26% (32% among films), against 53% for one constant. By a split made afterwards, the 71 that are based on transition metals give 21% against 28%, with 83% of clearly different pairs in the right order, where our bar is 85%. All ten that measure over 300 µΩ cm came out at 0.4 to 0.7 of that. Only one of the 93 held nitrogen, and none was a boride or phosphide of an early transition metal.", "cautions": ["Some of these results are doubtful; see the notes after them."], "at_300_k_microohm_cm": 167.0, "at_other_broadenings_microohm_cm": {"0.05 eV": 182.0, "0.2 eV": 160.0, "0.4 eV": 153.0}, "notes_on_the_results": {"cautions": ["In this cell, the program found no broadening at which the conductivity is level at 300 K.", "Among the checked alloys that were calculated at 100 to 200 µΩ cm, one constant did as well as this method (22%), so a small difference from another such alloy may not be real."]}}, "density_of_states": {"method": "Our sums over the same levels, in r²SCAN without spin, by our plane-wave PAW DFT code, each broadened by exp(−x²/s²) with s = 0.15 eV, and counting both spins.", "known_error": "It wasn't checked against measurements. A measured Sommerfeld coefficient is larger than the bare one, by the electrons' coupling to vibrations and spins.", "at_the_fermi_level_per_ev_and_atom": 0.62}, "run_times": ["r²SCAN ground state and Kubo–Greenwood sums in our DFT code (97 atoms): 181 s on 16 vCPUs (AMD EPYC)."]}